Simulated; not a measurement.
{"formula": "VO2", "space_group": "C2/c", "property": "electronic permittivity and Born charges", "method": {"name": "HSE06 perturbation theory, with the ions held, on the structure from r²SCAN+U (U = 1 eV on V), in its magnetic order", "program": "dft", "known_error": "In our tests of HSE06 on 15 magnetic insulators, beside four in which it gave no value or didn't finish, the electronic permittivity was typically 6% from the measured one, and no crystal's mean error was much over 10%, except in two compounds of Eu, whose values were 20 and 51% too high."}, "notes": ["The indices and the reflectance, at normal incidence, hold well below the gap and above the vibrations, and the polarisability is by Clausius and Mossotti's relation. A single permittivity is a mean over directions, and the single index and the reflectance follow from the mean electronic permittivity. The principal indices are listed lowest first, and the birefringence is their spread.", "Tensors have x along a and y in the plane of a and b, and a Born tensor is that of the atom at its site's listed position, with a row for each direction of the field. An element's sites are numbered in the structure's order.", "The structure's stability wasn't tested in HSE06.", "The remaining notes are on the crystal's structure and ground state.", "r²SCAN+U can choose the wrong magnetic order, or give one to a crystal that really has none.", "A U can give moments to a compound with one d electron that really has none, as it does the metal SrVO₃, and VO₂, whose ions really pair."], "caution": "Some of these results are doubtful; see the notes after them.", "values": {"electronic_permittivity": 5.55, "refractive_index": 2.36, "principal_refractive_indices": [2.297, 2.383, 2.386], "birefringence": 0.09, "reflectance_below_the_gap": 0.163, "electronic_polarisability_Å3_per_formula_unit": 4.88, "electronic_permittivity_tensor": [[5.53, 0, 0.21], [0, 5.68, 0], [0.21, 0, 5.44]], "born_charges_e": [{"site": "V1", "mean": 6.02, "tensor": [[4.6, 0, 0.72], [0, 5.67, 0], [2.55, 0, 7.77]]}, {"site": "V2", "mean": 4.71, "tensor": [[5.27, -0.46, 0], [-1.02, 5.14, 0.21], [-0.8, 0.37, 3.73]]}, {"site": "O1", "mean": -2.52, "tensor": [[-2.82, 0.82, 0.07], [0.48, -2.28, -1.51], [0.15, -1.38, -2.46]]}, {"site": "O2", "mean": -2.53, "tensor": [[-2.81, -1.57, 0.74], [-1.57, -2.74, 1.41], [0.51, 1.34, -2.05]]}, {"site": "O3", "mean": -2.67, "tensor": [[-1.95, -0.04, -1.16], [-0.03, -2.95, -0.17], [-1.14, -0.22, -3.1]]}]}, "measured": ["Measured on VO2 (P21/c): electronic permittivity 9.7.", "Measured on VO2 (P21/c): electronic permittivity 12 (295 K, infrared micro-transmission).", "Measured on VO2 (P21/c): refractive index 2.76 (at 3400 nm).", "Measured on VO2 (P21/c): refractive index 2.51 (at 630 nm)."], "structure": {"cell": {"a": 5.517, "b": 8.229, "c": 8.998, "beta": 94.74}, "sites": [["V", "4e", 0, 0.2476, 0.25], ["V", "8f", 0.2442, 0.0624, 0.485], ["O", "8f", 0.0698, 0.0801, 0.1107], ["O", "8f", 0.0889, 0.4232, 0.1098], ["O", "8f", 0.2085, 0.2397, 0.6355]], "relaxed_in": "r²SCAN+U (U = 1 eV on V)", "starting_structure": "a calculated one from the Alexandria database"}, "ground_state": {"method": "r²SCAN+U", "program": "dft", "energy_above_hull_meV_per_atom": 66, "magnetic_order": "ferromagnetic"}, "notes_on_the_results": {"notes": ["Where the gap without exact exchange is narrow or closed, as it is here, HSE06's electronic permittivity can be far off.", "The remaining notes are on the crystal's structure and ground state.", "The crystal's relaxation began in space group P1 with 18 atoms in the primitive cell, and ended within 0.03 Å of the higher symmetry of space group C2/c.", "The crystal lies 66 meV per atom above another structure of this formula, one from our own calculations in space group P2_1/c.", "Another structure of this formula, a measured one (COD 3000344) in space group P2_1/c, lies 57 meV per atom below the crystal."]}, "run_times": {"this_property": ["HSE06 single point (18 atoms, 45 k-points, spin-polarised): 2.4 min on 16 vCPUs (AMD EPYC).", "HSE06 DFPT permittivity and Born charges with their ground state (18 atoms, 45 k-points, further k-points of its own for the field's response, spin-polarised): 3.7 min on 32 vCPUs (AMD EPYC).", "Together these used 2.6 vCPU-hours."]}}